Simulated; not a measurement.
{"material": "amorphous SiO₂/largely crystalline HfO₂ with an oxide layer of 75% V and 25% Zr", "family": "dipole layers between amorphous silica and largely crystalline hafnia", "design": {"dopant": "Zr", "codopant": "V", "share": 75}, "added_cations_1e14_per_cm2": {"V": 5.44, "Zr": 1.81}, "method": "Learned potentials made this structure. NEP89 quenched the two films, and PET-MAD relaxed them, and then, with every mass set to 25 u, melted the middle of the stack at 5000 K, held it at 3200 K for 4.5 ps, cooled it to 1400 K in 9 ps and then to 100 K, and relaxed it. r²SCAN at 500 eV (PAW, Γ point, dipole correction) then relaxed it for up to 12 steps, towards 0.12 eV/Å. Atoms tagged 0 stayed where the potentials put them, and those tagged 2 moved as one body. The undoped stacks' and crystalline oxides' values were calculated beforehand in the DFT code, with the same PAW files. A threshold shift is the vacuum step of a blank, which is the same stack with a layer of HfO₂, less this stack's.", "check_against_measurements": "This method missed its check: for six elements, differences between mean shifts were 0.32 V off, where 0.25 was allowed and predicting no change gives 0.44. That supports a large change's direction, and not its size. The other quantities are unchecked. No measured shift was compared for V. No measured shift was compared for Zr.", "limits": "There is no silicon channel, gate metal or fixed charge, and the layer was put at the interface by hand. The potentials have no explicit long-range electrostatics. PET-MAD's energies favour large dipoles more than r²SCAN's do, so it probably exaggerates differences between layers. The slab's free faces can set its gap. The melt's height is fixed by an assumed volume for each oxide, which the added thickness mostly repeats.", "note": "This is one small glass. Its step scatters from glass to glass by 0.6 to 1.2 V, depending on the layer, so only the mean of many is a prediction. A state's shares are as the DFT code divides it among the atoms, and another division would give other shares.", "zero_of_the_shifts": "The blank only adds HfO₂ to HfO₂, which should shift nothing, yet its vacuum step lies 0.26 ± 0.05 V from that of the stack with no layer, for an unknown cause. So the zero of these shifts is unsure by about that much, and those from the blank were mostly more negative than the measured ones. This layer's mean shift is negative from the blank and positive from the stack with no layer, so the calculation doesn't show which way it moves a threshold.", "threshold_shift_of_all_cells_V": {"mean": -0.141, "standard_error": 0.065, "cells": 125, "mean_from_the_stack_with_no_layer": 0.126}, "r2SCAN": {"vacuum_step_hafnia_less_silica_eV": -2.087, "slab_gap_eV": 2.251, "highest_filled_state_shares": {"O": 0.95, "Si": 0.01, "Hf": 0.02, "Zr": 0.01, "V": 0.01}, "lowest_empty_state_shares": {"O": 0.22, "Si": 0.02, "Hf": 0.0, "Zr": 0.0, "V": 0.76}, "threshold_shift_V": 0.427, "largest_force_left_eV_per_angstrom": 0.482, "dopants": {"V": {"effective_coordination_number": 3.86, "oxygen_bond_angstrom": 1.722, "share_of_its_oxygens_on_Si": 0.21, "share_of_its_oxygens_on_Hf": 0.54}, "Zr": {"effective_coordination_number": 4.87, "oxygen_bond_angstrom": 2.049, "share_of_its_oxygens_on_Si": 0.18, "share_of_its_oxygens_on_Hf": 0.45}}, "Si_O_Si_bridges": 44, "oxygens_on_one_Si": 8, "O_O_bonds": 0}, "structure_from_the_learned_potentials": {"cell_angstrom": [10.5, 10.5, 30.0], "elements": "O O O O O O Si O O O O Si O Si O O O O O O Si Si O O O Si O O Si Si O O Si O O O Si Si O O O Si O Si O Si O O O O O Si Si Si O O Si Si O Si O Si O Si O O O Si O O O Si O Hf Hf O O Hf O Hf Hf O O Hf O O Hf O O O O O Hf Hf Hf O O O O O O Hf O Hf O O O Hf O Hf O Hf Hf Hf O O Hf O O O O O O Hf O O O O O O O O Hf O O O Hf Hf O O Hf Hf O O Zr O O V O O O O O O V O V O V O O O O Zr O V O O O V O", "tags": "011100101001001010101011100101000010110010110100011001110010010011011101122211221122222221111111222122221222111221111121211112221121122121222111111111111111111111111111111", "positions_angstrom": [[5.513, 0.102, 5.696], [9.562, 0.595, 9.894], [6.345, 1.757, 16.044], [6.16, 7.028, 10.544], [1.048, 9.253, 6.46], [4.401, 6.578, 8.584], [4.316, 3.739, 9.794], [0.268, 1.223, 5.655], [5.672, 1.038, 12.685], [9.171, 1.807, 7.641], [7.974, 6.078, 5.527], [5.292, 2.595, 12.467], [6.774, 4.021, 6.505], [9.333, 6.546, 8.268], [8.064, 0.132, 12.082], [2.059, 8.61, 8.773], [9.682, 8.791, 11.124], [5.366, 3.629, 8.587], [9.359, 6.541, 9.891], [2.837, 3.448, 9.146], [5.115, 7.683, 9.513], [8.251, 4.642, 6.305], [4.055, 5.121, 10.615], [8.015, 7.096, 12.234], [3.829, 5.451, 15.104], [6.03, 10.327, 8.71], [4.247, 4.987, 6.542], [6.264, 0.091, 10.268], [10.263, 1.562, 8.794], [2.439, 8.398, 10.301], [8.074, 7.434, 7.714], [4.642, 2.486, 6.288], [9.298, 1.867, 6.021], [9.106, 3.44, 5.583], [0.089, 0.512, 12.329], [2.879, 0.58, 6.195], [6.489, 10.396, 11.873], [2.644, 5.599, 11.282], [4.71, 0.629, 8.169], [7.489, 8.835, 5.6], [4.264, 3.366, 13.499], [4.408, 0.924, 6.579], [10.349, 6.498, 12.44], [1.697, 0.43, 12.057], [7.22, 0.104, 7.656], [2.668, 6.24, 14.248], [5.75, 8.758, 8.473], [9.016, 5.047, 7.695], [2.831, 7.26, 6.639], [2.07, 1.734, 11.127], [1.848, 9.586, 11.153], [1.318, 0.357, 6.575], [1.547, 7.996, 7.366], [1.687, 3.06, 10.276], [3.109, 6.065, 12.724], [1.934, 6.884, 10.603], [7.268, 7.373, 6.28], [4.265, 6.544, 6.962], [5.262, 7.004, 16.789], [5.257, 3.793, 6.974], [1.049, 0.831, 8.112], [6.438, 7.341, 12.12], [5.643, 7.14, 6.32], [7.098, 10.354, 6.045], [4.847, 2.7, 10.916], [4.045, 8.437, 10.458], [0.276, 7.023, 7.648], [9.477, 10.39, 11.351], [5.765, 6.285, 13.171], [0.271, 2.905, 9.521], [8.124, 0.929, 5.383], [9.363, 7.233, 11.359], [0.802, 2.436, 19.202], [0.54, 2.125, 24.186], [0.541, 7.38, 24.185], [5.793, 3.278, 24.608], [3.085, 2.701, 20.361], [4.125, 6.403, 20.423], [9.294, 8.53, 24.609], [9.291, 9.965, 23.081], [5.387, 0.436, 17.182], [5.672, 7.575, 20.486], [2.285, 8.528, 24.611], [7.54, 7.381, 24.19], [7.54, 0.876, 22.6], [4.04, 0.876, 22.598], [2.291, 4.714, 23.088], [5.791, 8.529, 24.617], [9.291, 6.087, 24.558], [1.745, 6.106, 16.734], [5.732, 5.044, 21.001], [2.337, 0.076, 20.802], [6.112, 3.692, 19.34], [3.756, 5.832, 17.205], [7.473, 0.886, 20.555], [9.236, 10.164, 20.946], [7.544, 3.602, 22.793], [4.04, 6.127, 22.603], [0.544, 6.118, 22.605], [2.502, 7.79, 14.576], [0.542, 3.593, 22.796], [4.04, 7.378, 24.189], [5.788, 0.838, 24.555], [2.289, 9.963, 23.08], [0.48, 9.934, 19.138], [0.54, 8.842, 22.786], [2.293, 6.085, 24.559], [5.792, 4.718, 23.084], [3.307, 7.15, 18.641], [0.418, 0.882, 20.471], [4.058, 10.158, 18.787], [5.79, 9.966, 23.085], [9.294, 4.716, 23.087], [7.369, 6.568, 20.457], [4.001, 0.143, 15.9], [0.229, 4.77, 19.824], [2.403, 9.029, 18.924], [5.778, 10.272, 21.024], [2.288, 3.275, 24.616], [6.053, 2.33, 20.811], [4.041, 3.601, 22.799], [2.004, 9.018, 17.05], [0.163, 7.386, 18.524], [4.294, 0.99, 20.352], [7.978, 4.74, 19.85], [9.289, 0.835, 24.553], [4.041, 8.849, 22.8], [0.54, 0.869, 22.601], [5.138, 1.963, 18.589], [7.488, 3.456, 17.829], [7.539, 6.128, 22.605], [2.211, 7.757, 20.686], [9.088, 9.062, 18.93], [9.291, 3.277, 24.613], [5.789, 6.087, 24.558], [2.508, 0.232, 13.395], [7.541, 2.132, 24.182], [0.598, 6.627, 20.525], [7.54, 8.85, 22.798], [2.289, 0.833, 24.552], [4.04, 2.128, 24.184], [9.388, 3.557, 18.79], [4.849, 5.128, 18.75], [9.231, 7.434, 20.674], [2.434, 9.753, 15.215], [2.373, 5.106, 20.89], [9.517, 2.217, 17.118], [6.809, 7.73, 16.89], [0.824, 0.551, 15.575], [9.858, 5.034, 17.284], [6.078, 8.91, 12.4], [9.365, 9.732, 16.999], [6.52, 9.388, 16.634], [6.513, 3.649, 12.884], [0.162, 6.468, 17.002], [7.655, 7.137, 15.692], [5.461, 4.705, 13.95], [9.069, 2.161, 20.247], [10.184, 5.808, 14.073], [1.299, 5.265, 14.319], [7.723, 7.499, 18.523], [8.737, 1.214, 14.967], [10.145, 7.005, 15.385], [7.808, 2.908, 15.858], [6.328, 4.477, 15.333], [9.781, 0.703, 16.193], [1.611, 4.352, 11.259], [2.58, 4.192, 18.157], [7.595, 10.388, 18.877], [1.986, 3.747, 19.618], [9.149, 4.577, 14.369]]}, "structure_after_r2SCAN": {"cell_angstrom": [10.5, 10.5, 30.0], "elements": "O O O O O O Si O O O O Si O Si O O O O O O Si Si O O O Si O O Si Si O O Si O O O Si Si O O O Si O Si O Si O O O O O Si Si Si O O Si Si O Si O Si O Si O O O Si O O O Si O Hf Hf O O Hf O Hf Hf O O Hf O O Hf O O O O O Hf Hf Hf O O O O O O Hf O Hf O O O Hf O Hf O Hf Hf Hf O O Hf O O O O O O Hf O O O O O O O O Hf O O O Hf Hf O O Hf Hf O O Zr O O V O O O O O O V O V O V O O O O Zr O V O O O V O", "tags": "011100101001001010101011100101000010110010110100011001110010010011011101122211221122222221111111222122221222111221111121211112221121122121222111111111111111111111111111111", "positions_angstrom": [[5.513, 0.102, 5.696], [9.604, 0.606, 9.914], [6.712, 2.064, 16.094], [6.22, 7.064, 10.522], [1.048, 9.253, 6.46], [4.401, 6.578, 8.584], [4.312, 3.736, 9.789], [0.268, 1.223, 5.655], [5.843, 1.159, 12.679], [9.171, 1.807, 7.641], [7.974, 6.078, 5.527], [5.373, 2.69, 12.434], [6.774, 4.021, 6.505], [9.333, 6.546, 8.268], [8.152, 0.105, 12.079], [2.059, 8.61, 8.773], [9.825, 8.8, 11.089], [5.366, 3.629, 8.587], [9.402, 6.538, 9.899], [2.837, 3.448, 9.146], [5.136, 7.676, 9.504], [8.251, 4.642, 6.305], [4.083, 5.129, 10.601], [8.092, 7.214, 12.202], [4.126, 5.653, 15.133], [6.03, 10.327, 8.71], [4.247, 4.987, 6.542], [6.317, 0.145, 10.252], [10.263, 1.562, 8.794], [2.474, 8.408, 10.294], [8.074, 7.434, 7.714], [4.642, 2.486, 6.288], [9.298, 1.867, 6.021], [9.106, 3.44, 5.583], [0.174, 0.491, 12.356], [2.879, 0.58, 6.195], [6.571, 10.471, 11.85], [2.7, 5.62, 11.308], [4.71, 0.629, 8.169], [7.489, 8.835, 5.6], [4.457, 3.426, 13.584], [4.408, 0.924, 6.579], [10.426, 6.564, 12.495], [1.766, 0.478, 12.007], [7.22, 0.104, 7.656], [2.964, 6.441, 14.27], [5.75, 8.758, 8.473], [9.016, 5.047, 7.695], [2.831, 7.26, 6.639], [2.054, 1.771, 11.071], [1.931, 9.622, 11.143], [1.318, 0.357, 6.575], [1.547, 7.996, 7.366], [1.671, 3.108, 10.258], [3.244, 6.085, 12.732], [1.967, 6.909, 10.657], [7.268, 7.373, 6.28], [4.265, 6.544, 6.962], [5.993, 6.844, 16.82], [5.257, 3.793, 6.974], [1.049, 0.831, 8.112], [6.517, 7.449, 12.074], [5.643, 7.14, 6.32], [7.098, 10.354, 6.045], [4.791, 2.695, 10.932], [4.076, 8.427, 10.456], [0.276, 7.023, 7.648], [9.567, 10.381, 11.357], [5.859, 6.426, 13.15], [0.258, 2.933, 9.502], [8.124, 0.929, 5.383], [9.456, 7.26, 11.352], [1.171, 2.908, 19.22], [0.948, 2.684, 24.219], [0.948, 7.939, 24.217], [6.201, 3.838, 24.64], [3.395, 3.182, 20.463], [4.536, 6.912, 20.411], [9.702, 9.089, 24.642], [9.699, 10.524, 23.113], [5.517, 0.928, 17.176], [6.101, 8.06, 20.409], [2.693, 9.087, 24.643], [7.948, 7.941, 24.222], [7.948, 1.435, 22.632], [4.448, 1.435, 22.63], [2.698, 5.274, 23.12], [6.199, 9.089, 24.649], [9.699, 6.647, 24.59], [2.156, 6.565, 16.714], [6.17, 5.576, 21.035], [2.706, 0.561, 20.927], [6.491, 4.168, 19.375], [4.161, 6.179, 17.232], [7.876, 1.361, 20.579], [9.668, 10.67, 20.994], [7.952, 4.161, 22.826], [4.448, 6.686, 22.635], [0.951, 6.678, 22.637], [2.92, 8.017, 14.526], [0.95, 4.152, 22.828], [4.448, 7.937, 24.221], [6.195, 1.397, 24.587], [2.697, 10.522, 23.112], [0.895, 10.44, 19.131], [0.948, 9.402, 22.819], [2.701, 6.645, 24.592], [6.2, 5.278, 23.116], [3.851, 7.66, 18.526], [0.84, 1.363, 20.503], [4.241, 10.717, 18.798], [6.198, 10.526, 23.118], [9.702, 5.276, 23.119], [7.79, 7.048, 20.467], [4.192, 0.637, 15.822], [0.588, 5.204, 19.937], [2.73, 9.43, 18.828], [6.151, 10.789, 21.033], [2.696, 3.834, 24.648], [6.452, 2.826, 20.82], [4.449, 4.16, 22.831], [2.297, 9.323, 16.964], [0.66, 7.844, 18.569], [4.636, 1.485, 20.39], [8.357, 5.232, 19.818], [9.697, 1.394, 24.586], [4.449, 9.409, 22.832], [0.948, 1.428, 22.634], [5.433, 2.452, 18.625], [7.868, 3.858, 17.854], [7.947, 6.688, 22.638], [2.657, 8.203, 20.604], [9.513, 9.515, 18.973], [9.699, 3.837, 24.645], [6.196, 6.647, 24.59], [2.674, 0.378, 13.294], [7.949, 2.691, 24.215], [1.017, 7.085, 20.552], [7.948, 9.409, 22.831], [2.697, 1.392, 24.584], [4.447, 2.687, 24.216], [9.761, 3.995, 18.813], [5.082, 5.48, 18.886], [9.651, 7.925, 20.686], [2.758, 10.037, 15.14], [2.75, 5.623, 20.91], [9.906, 2.562, 17.174], [7.154, 8.125, 16.951], [1.189, 0.887, 15.562], [10.324, 5.498, 17.387], [6.109, 8.997, 12.368], [9.737, 10.098, 17.015], [6.349, 9.641, 17.027], [6.556, 3.841, 12.637], [0.588, 6.934, 17.024], [8.028, 8.08, 15.62], [5.649, 4.823, 13.878], [9.448, 2.658, 20.297], [10.425, 6.04, 14.187], [1.542, 5.539, 14.443], [8.201, 7.936, 18.493], [9.112, 1.575, 15.004], [10.443, 7.337, 15.398], [8.18, 3.228, 15.895], [6.684, 4.639, 15.143], [10.173, 1.067, 16.22], [1.648, 4.383, 11.276], [2.876, 4.661, 18.187], [8.056, 10.823, 18.935], [2.325, 4.229, 19.672], [9.428, 4.801, 14.623]]}, "run_times": ["melt and quench of 2 cells with the learned potential PET-MAD, 64 runs (171 atoms): 2,370 to 6,006 s each on 4 vCPUs (AMD EPYC, Intel Xeon).", "r²SCAN relaxation, 128 runs (171 atoms): 114 to 1,258 s each on 16 vCPUs (AMD EPYC, Intel Xeon).", "HSE06 single point, 3 runs (171 atoms): 1,173 to 1,382 s each on 16 vCPUs (Intel Xeon)."]}